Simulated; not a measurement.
{"formula": "CoV2O6", "space_group": "P-1", "property": "electric field gradients and quadrupole couplings", "method": {"name": "r²SCAN+U (U = 2.3 eV on Co and 1 eV on V)", "program": "dft", "known_error": "In our tests on 74 crystals, none a known magnet or with a U, 83 quadrupole couplings lay typically 10% from the measured ones, but small ones can be far off, and in four salts with nearly degenerate d orbitals Fe's Mössbauer splittings were mostly 1.6 to 3 times too large."}, "notes": ["The gradients are for atoms at rest. Vzz is the tensor's principal value of largest size. A coupling is the size of eQVzz/h, for the isotope's tabulated quadrupole moment Q (Stone, IAEA, INDC(NDS)-0833, 2021). A site's number counts its element's sites in the structure's order.", "The gradients are those of the magnetic state, whose order, uneven filling of the orbitals or slight distortion can give a site a gradient or an asymmetry that the structure's symmetry forbids. Where it makes a site's atoms differ, the largest is given. An NQR line leaves out the hyperfine field of that order, which would split it.", "The remaining notes are on the crystal's structure and ground state.", "In our tests on oxides, the gap in r²SCAN with a U missed measured ones by 0.5 eV on average, and was about as often too wide as too narrow.", "r²SCAN+U can choose the wrong magnetic order, or give one to a crystal that really has none."], "caution": "Some of these results are doubtful; see the notes after them.", "values": {"sites": {"Co1": {"Vzz_1e21_V_per_m2": 10.1, "asymmetry": 0.1, "isotope": "59Co", "quadrupole_coupling_size_MHz": 102, "highest_NQR_line_MHz": 21.9}, "Co2": {"Vzz_1e21_V_per_m2": 9.4, "asymmetry": 0.22, "isotope": "59Co", "quadrupole_coupling_size_MHz": 95.5, "highest_NQR_line_MHz": 20.4}, "V1": {"Vzz_1e21_V_per_m2": -4.32, "asymmetry": 0.43, "Vzz_axis": "towards a neighbouring O", "isotope": "51V", "quadrupole_coupling_size_MHz": 5.43, "highest_NQR_line_MHz": 1.14}, "V2": {"Vzz_1e21_V_per_m2": -3.54, "asymmetry": 0.41, "Vzz_axis": "at 51° to its shortest bond (to O)", "isotope": "51V", "quadrupole_coupling_size_MHz": 4.45, "highest_NQR_line_MHz": 0.937}, "V3": {"Vzz_1e21_V_per_m2": -3.61, "asymmetry": 0.4, "Vzz_axis": "at 54° to its shortest bond (to O)", "isotope": "51V", "quadrupole_coupling_size_MHz": 4.54, "highest_NQR_line_MHz": 0.958}, "O1": {"Vzz_1e21_V_per_m2": -4.66, "asymmetry": 0.39, "isotope": "17O", "quadrupole_coupling_size_MHz": 2.88, "highest_NQR_line_MHz": 0.842}, "O2": {"Vzz_1e21_V_per_m2": -4.82, "asymmetry": 0.34, "isotope": "17O", "quadrupole_coupling_size_MHz": 2.98, "highest_NQR_line_MHz": 0.876}, "O3": {"Vzz_1e21_V_per_m2": -4.67, "asymmetry": 0.41, "isotope": "17O", "quadrupole_coupling_size_MHz": 2.89, "highest_NQR_line_MHz": 0.84}, "O4": {"Vzz_1e21_V_per_m2": -3.06, "asymmetry": 0.91, "isotope": "17O", "quadrupole_coupling_size_MHz": 1.9, "highest_NQR_line_MHz": 0.509}, "O5": {"Vzz_1e21_V_per_m2": -4.98, "asymmetry": 0.55, "isotope": "17O", "quadrupole_coupling_size_MHz": 3.08, "highest_NQR_line_MHz": 0.877}, "O6": {"Vzz_1e21_V_per_m2": -5.01, "asymmetry": 0.54, "isotope": "17O", "quadrupole_coupling_size_MHz": 3.1, "highest_NQR_line_MHz": 0.884}, "O7": {"Vzz_1e21_V_per_m2": -2.52, "asymmetry": 0.9, "isotope": "17O", "quadrupole_coupling_size_MHz": 1.56, "highest_NQR_line_MHz": 0.419}, "O8": {"Vzz_1e21_V_per_m2": -2.78, "asymmetry": 0.82, "isotope": "17O", "quadrupole_coupling_size_MHz": 1.72, "highest_NQR_line_MHz": 0.468}, "O9": {"Vzz_1e21_V_per_m2": -4.01, "asymmetry": 0.41, "isotope": "17O", "quadrupole_coupling_size_MHz": 2.48, "highest_NQR_line_MHz": 0.722}}}, "structure": {"cell": {"a": 4.799, "b": 7.198, "c": 8.866, "alpha": 102.11, "beta": 90.15, "gamma": 93.88}, "sites": [["Co", "1a", 0, 0, 0], ["Co", "2i", 0.0137, 0.0143, 0.6671], ["V", "2i", 0.1196, 0.5823, 0.7632], ["V", "2i", 0.4545, 0.7121, 0.1066], ["V", "2i", 0.4583, 0.7122, 0.4687], ["O", "2i", 0.1076, 0.8211, 0.8009], ["O", "2i", 0.172, 0.8446, 0.1405], ["O", "2i", 0.173, 0.8438, 0.48], ["O", "2i", 0.2029, 0.5237, 0.2536], ["O", "2i", 0.2981, 0.5252, 0.5858], ["O", "2i", 0.2976, 0.5273, 0.9224], ["O", "2i", 0.3412, 0.1686, 0.3936], ["O", "2i", 0.3443, 0.1676, 0.9897], ["O", "2i", 0.3654, 0.2171, 0.7011]], "relaxed_in": "r²SCAN+U (U = 2.3 eV on Co and 1 eV on V)", "starting_structure": "a measured one from the Crystallography Open Database"}, "ground_state": {"method": "r²SCAN+U", "program": "dft", "energy_above_hull_meV_per_atom": 0, "magnetic_order": "ferromagnetic", "kind_of_order_is_decided_in_this_method": false}, "notes_on_the_results": {"notes": ["By Löwdin's projections, V1's d orbitals hold 3.19 electrons, and dxy + dx²−y² − (dxz + dyz)/2 − dz² is −0.18, with z along the axis of Vzz; V2's d orbitals hold 3.18 electrons, and dxy + dx²−y² − (dxz + dyz)/2 − dz² is −0.12, with z along the axis of Vzz; V3's d orbitals hold 3.18 electrons, and dxy + dx²−y² − (dxz + dyz)/2 − dz² is −0.11, with z along the axis of Vzz. These counts move charge from anions to cations, so they compare only between sites with like neighbours, and to about 0.03 electron. A positive imbalance makes Vzz more positive, but uneven p orbitals, which aren't counted, often outweigh it.", "Where the asymmetry is near 1, Vzz's sign and axis say little.", "The remaining notes are on the crystal's structure and ground state.", "The magnetic order is undecided, since the lowest states are too close to rank with confidence.", "The electrons with a U may settle in several states, and this is the lowest that a search found in this cell."]}, "run_times": {"this_property": ["r²SCAN+U single point with electric field gradients (27 atoms, 160 k-points, spin-polarised): 94 s on 16 vCPUs (AMD EPYC).", "r²SCAN+U single point (27 atoms, 160 k-points, spin-polarised): 94 s on 16 vCPUs (AMD EPYC).", "Together these used 50 vCPU-minutes."]}}